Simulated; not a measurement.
{"formula": "LaCoAg", "space_group": "Pmma", "property": "electric field gradients and quadrupole couplings", "method": {"name": "r²SCAN", "program": "dft", "known_error": "In our tests on 74 crystals, none a known magnet or with a U, 83 quadrupole couplings lay typically 10% from the measured ones, but small ones can be far off, and in four salts with nearly degenerate d orbitals Fe's Mössbauer splittings were mostly 1.6 to 3 times too large."}, "notes": ["The gradients are for atoms at rest. Vzz is the tensor's principal value of largest size. A coupling is the size of eQVzz/h, for the isotope's tabulated quadrupole moment Q (Stone, IAEA, INDC(NDS)-0833, 2021).", "The gradients are those of the magnetic state, whose order, uneven filling of the orbitals or slight distortion can give a site a gradient or an asymmetry that the structure's symmetry forbids. Where it makes a site's atoms differ, the largest is given. An NQR line leaves out the hyperfine field of that order, which would split it.", "The remaining notes are on the crystal's structure and ground state.", "r²SCAN puts the magnetic metals Cr, Fe and Co too low in energy beside many of their compounds, so one that has been made can seem unstable, most of all where that element is among its competing phases.", "r²SCAN can give a metal moments that are too large, or that the real one lacks, and can choose the wrong order."], "caution": "Some of these results are doubtful; see the notes after them.", "values": {"sites": {"La": {"Vzz_1e21_V_per_m2": -3.99, "asymmetry": 0.64, "isotope": "139La", "quadrupole_coupling_size_MHz": 19.9, "highest_NQR_line_MHz": 4.07}, "Co": {"Vzz_1e21_V_per_m2": -1.07, "asymmetry": 0.08, "Vzz_axis": "along c", "isotope": "59Co", "quadrupole_coupling_size_MHz": 10.9, "highest_NQR_line_MHz": 2.33}, "Ag": {"Vzz_1e21_V_per_m2": -8.89, "asymmetry": 0.99}}}, "structure": {"cell": {"a": 4.217, "b": 4.087, "c": 7.941}, "sites": [["La", "2e", 0.25, 0, 0.2137], ["Co", "2f", 0.25, 0.5, 0.9439], ["Ag", "2f", 0.25, 0.5, 0.6081]], "relaxed_in": "r²SCAN", "starting_structure": "a calculated one from the Alexandria database"}, "ground_state": {"method": "r²SCAN", "program": "dft", "energy_above_hull_meV_per_atom": 82, "magnetic_order": "antiferromagnetic"}, "notes_on_the_results": {"notes": ["By Löwdin's projections, Co's d orbitals hold 7.82 electrons, and dxy + dx²−y² − (dxz + dyz)/2 − dz² is −0.03, with z along the axis of Vzz. These counts move charge from anions to cations, so they compare only between sites with like neighbours, and to about 0.03 electron. A positive imbalance makes Vzz more positive, but uneven p orbitals, which aren't counted, often outweigh it.", "At La and Ag, a coarser mesh of k-points may change the gradient by up to a quarter, or by 0.04 × 10²¹ V/m² where it is small.", "Where the asymmetry is near 1, Vzz's sign and axis say little.", "The remaining notes are on the crystal's structure and ground state.", "The crystal's relaxation began in space group Cmcm with 6 atoms in the primitive cell, and didn't keep that symmetry."]}, "run_times": {"this_property": ["r²SCAN single point with electric field gradients, 2 runs (12 atoms, spin-polarised): 40 s (336 k-points) and 76 s (672 k-points) on 16 vCPUs (AMD EPYC).", "r²SCAN single point (12 atoms, 336 k-points, spin-polarised): 58 s on 16 vCPUs (AMD EPYC).", "Together these used 46 vCPU-minutes."]}}